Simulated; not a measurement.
{"formula": "KLi2(OH)3", "space_group": "P2_1/m", "property": "surface energy and band edges", "of": {"face": "(1 0 -1)", "termination": "H, with KH at 0.26 Å beneath it as cut"}, "method": {"name": "r²SCAN+rVV10 on a slab, with HSE06 for the band edges that are marked so", "program": "dft", "known_error": "In our tests on ten faces, ionisation energies were on average 0.4 eV off in HSE06 and 0.8 in r²SCAN, and up to 1.1 and 1.7 too low (MgO), and seven faces' affinities 0.3 and 0.4 eV off on average, and up to 0.9 and 1.2; the surface energy is untested."}, "notes": ["The band edges are the crystal's own, and leave out the face's states in the gap.", "The slab is bare and stoichiometric. A learned potential (PET-OMat) chose its cut and starting positions, from which r²SCAN+rVV10 relaxed it, with its middle held. A reconstruction may have been missed.", "The remaining notes are on the crystal's structure and ground state.", "The gap in r²SCAN+rVV10 is typically 20 to 30% too narrow, by our tests."], "caution": "The crystal's structure or ground state is in some doubt; see the notes after the results.", "structure": {"cell": {"a": 5.663, "b": 5.034, "c": 5.946, "beta": 102.48}, "sites": [["K", "2e", 0.1579, 0.25, 0.2734], ["Li", "4f", 0.3487, 0.0043, 0.8156], ["O", "2e", 0.0881, 0.25, 0.7967], ["O", "2e", 0.6182, 0.25, 0.9207], ["O", "2e", 0.6763, 0.25, 0.4203], ["H", "2e", 0.6135, 0.25, 0.5586], ["H", "2e", 0.7806, 0.25, 0.8906], ["H", "2e", 0.9687, 0.25, 0.6518]], "relaxed_in": "r²SCAN+rVV10", "starting_structure": "a calculated one from the Materials Project", "slab": {"atoms": 90, "thickness_A": 22.6, "surface_cell": {"a": 5.03, "b": 7.27, "gamma": 90.0}}}, "values": {"surface_energy_J_per_m2": 0.4, "ionisation_energy_eV": 4.65, "electron_affinity_eV": -0.84, "ionisation_energy_hse06_eV": 5.42, "electron_affinity_hse06_eV": -1.2, "filled_surface_states_above_valence_top_eV": 0.22, "tensile_surface_stress_averaged_over_directions_N_per_m": 0.2, "outer_atoms_move_out_from_slab_middle_A": {"H": 0.18}}, "ground_state": {"method": "r²SCAN+rVV10", "program": "dft", "energy_above_hull_meV_per_atom": 0, "magnetic_order": "none"}, "notes_on_the_results": {"notes": ["The slab's lowest empty level lies 1.3 eV below the crystal's conduction band. It isn't counted as a state of the face, since it is bound by under 0.7 eV, if at all, and so probably spreads into the vacuum.", "The cut breaks 10.9 K–O (2.78 to 2.88 Å) bonds per nm², besides 10.9 K–O (3.15 Å) contacts and 10.9 H···O (1.94 to 2.15 Å) hydrogen bonds, for the two new faces together.", "The remaining notes are on the crystal's structure and ground state.", "Learned potentials relaxed some other structures of this formula and put them higher, and DFT didn't calculate them, so one may still be lower."]}, "run_times": {"this_property": ["The learned potential PET-OMat, first guess at the structure, which DFT may not use (18 atoms): 13 s on 4 vCPUs (AMD EPYC).", "The learned potential PET-OMat, screening and relaxations of candidate slabs, 3 runs (at most 128 atoms): from 3.7 min (1 face) to 23 min (16 faces) on 16 vCPUs (AMD EPYC), summing to 31 min.", "r²SCAN+rVV10 relaxation in a fixed cell, 6 runs (12 k-points, cell with vacuum): from 7 s (36 atoms, 5 steps) to 25 s (90 atoms, 4 steps) on 16 vCPUs (AMD EPYC), summing to 92 s.", "r²SCAN+rVV10 single point, 7 runs (cell with vacuum): from 9 s (36 atoms, 16 k-points) to 19 s (90 atoms, 12 k-points) on 16 vCPUs (AMD EPYC), summing to 90 s.", "r²SCAN+rVV10 single point, 5 runs: from 9 s (18 atoms, 80 k-points) to 18 s (36 atoms, 9 k-points, cell with vacuum) on 4 vCPUs (AMD EPYC), summing to 60 s.", "r²SCAN+rVV10 single point with band energies, 3 runs (cell with vacuum): from 23 s (54 atoms, 16 k-points, bands at 28 k-points) to 29 s (90 atoms, 12 k-points, bands at 22 k-points) on 16 vCPUs (AMD EPYC), summing to 75 s.", "r²SCAN+rVV10 single point with band energies, 2 runs (18 atoms, bands at 1 k-point): 7 s (36 k-points) and 7 s (40 k-points) on 4 vCPUs (AMD EPYC).", "HSE06 single point with band energies (18 atoms, 36 k-points, bands at 1 k-point): 9 s on 16 vCPUs (AMD EPYC).", "HSE06 single point, 3 runs (cell with vacuum): from 19 s (36 atoms, 9 k-points) to 38 s (54 atoms, 6 k-points) on 16 vCPUs (AMD EPYC), summing to 79 s.", "Together these used 9.9 vCPU-hours.", "These runs were for 3 cuts of its faces together."]}}